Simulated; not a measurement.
{"film": "amorphous InGaZnO₄ of low density (4.75 g/cm³)", "defect": "one added H", "method": "Plane-wave PAW DFT in VASP 6.6.1, with the potentials In_d, Ga_d_GW, Zn, O and H, at 450 eV, in a periodic amorphous cell of about 72 metal atoms, made self-consistent at the one k-point (¼, ¼, ¼). Each run begins with a rough one in PBEsol, which in a charged cell gives a BRMIX warning, as it starts from neutral atoms. Every run is a single point at a structure that r²SCAN relaxed in our DFT code, in a cell that a learned potential had quenched. A defect's structure is a minimum from a search about one site. It needn't be the lowest there, nor its charge the stable one. The cell has one defect for about 100 O, and a uniform background cancels any charge. Its O are matched to the perfect film's by the least movement, which also names any vacant site, and a distance from the defect is from the nearest of that site and its H. r²SCAN and LAK are meta-GGAs, and HSE06 is a screened hybrid. A shift is a core electron's binding energy, as XPS sees it, less its element's mean in the perfect cell. An initial-state shift has no hole, and is that of the depth of r²SCAN's 1s level, for the metals too. A shift with the hole comes from the cost in total energy of taking an electron from one atom's O 1s, In 3d, Ga 2p or Zn 2p shell and out of the cell, while the valence electrons relax, without spin, and the atoms and the other core electrons are held. That cost less the 1s level's depth is set against its mean over eight O, or two atoms of that metal, drawn at random from the perfect cell, and the difference is added to the initial-state shift. A defect's cell is aligned with the perfect one on the levels of the half of the atoms that lie furthest from the defect. The atoms described are any hydroxyl's O, the nearest metal to any H on metal and, where electrons are trapped, the nearby metal or pair of metals whose spheres gain most s electrons in r²SCAN. Beside an H, those must also match the metals that hold the electrons in our DFT code. If that leaves no O or no metal, the most changed one is added, which is that within 4 Å whose 1s level the defect moves most, up or down. In, Ga and Zn count as bonded to O within 2.65, 2.35 and 2.5 Å, and to H within 2.45, 2.2 and 2.25, and H to O within 1.3.", "film's_making": "The film is modelled by 8 cubic, periodic and stoichiometric cells of 168 atoms, with no surface and no hydrogen of their own. A learned potential cooled each from a melt, at 10 K/ps from 1,900 to 700 K, in a swollen box that it then released, which left it less dense, with wider voids. r²SCAN relaxed the cells to zero pressure, though a cube keeps a shear stress of about 1 GPa, and aged them: it put a vacancy (neutral, and +2) or a proton at each O, or a hydride beside each metal atom, relaxed, undid that and relaxed again, and kept any form that was over 0.04 eV lower with no O–O or metal–metal bond. A wider search can still find lower ones. A sputtered or ALD film isn't made so, and its structure may differ.", "known_errors": "An initial-state shift can have the wrong sign beside a defect: in our first 450 or so defects, r²SCAN's hole added 0.4 to 1.0 eV at a hydroxyl, and took 0.3 to 1.0 eV from a metal with trapped electrons, 0.2 ± 0.1 from a hydride's metal and 0.1 ± 0.2 from an O beside a vacancy. Beside a charged defect that was alone, with no free carriers, the shifts would be roughly 0.2 eV higher for each positive charge and lower for each negative one, which can be 100% of them, and that isn't added. The few drawn atoms leave the zero of the shifts with a hole unsure by about 0.04 eV, or 8% of a shift of 0.5 eV. In five defects' cells, a cutoff of 600 eV or four k-points moved r²SCAN's shifts by at most 0.01 eV, or 2% of their mean size. Between gases, such shifts were within about 5% of those of PySCF with all electrons, though each metal had only two or three gases. No larger cell was tried, and no second code has repeated a film.", "lab_check": "Against hydroxyls' measured O 1s shifts in eight crystalline hydroxides and oxyhydroxides, r²SCAN's were 14% (0.16 eV) off on average, mostly too small, which passes our bar of 25%. LAK's and HSE06's were 12% off. In amorphous InGaZnO₄, ZnGa₂O₄ and ZnAl₂O₄, seven separations of O 1s from a metal's line, less the same in that metal's own oxide, were 92% (0.23 eV) off in r²SCAN, which misses that bar, though the sources themselves scatter by 0.1 to 0.3 eV. The shifts of metal–metal bonds in GaSe and InSe had the right sign and were 33% too small, but are too few for a test. No shift at a vacancy or a hydride was checked.", "series": "XPS shifts: added H atoms in amorphous InGaZnO₄ of low density (4.75 g/cm³)", "cell": {"name": "cell 8, site 141", "atoms_with_no_defect": "In24 Ga24 Zn24 O96", "side_Å": 13.98, "film's_density_g/cm³": 4.75}, "charge": "−1", "hydrogen_is": "H on metal", "atoms_within_4_Å_of_the_defect_or_described_below,_by_their_numbers_in_this_cell,_xyz_in_Å": "H 168: 0.00 0.00 0.00; Zn 63: -0.42 -0.23 1.60; In 8: -1.51 -0.08 -1.48; O 153: -1.82 -1.82 -0.39; O 164: -0.68 1.78 -1.83; Zn 51: -0.16 -2.87 0.10; In 0: 1.37 1.97 -1.61; O 105: 1.91 -0.06 -2.21; O 111: 0.35 1.29 2.63; O 135: -2.33 -0.14 1.87; O 141: 2.07 2.17 0.37; O 115: -0.25 -2.27 2.00; O 92: 1.74 -2.64 -0.46; Ga 35: 0.80 2.75 1.56; Ga 36: 2.03 -1.89 -2.14; O 165: -0.72 3.35 0.74; Ga 46: -2.98 -1.57 1.00; O 79: 2.95 -0.48 1.97; O 114: -3.47 0.75 -1.19; Ga 44: -0.95 3.52 -1.13; O 103: -1.70 -1.26 -3.20; In 20: 2.99 -2.36 1.17", "about_this_form": ["This form came from a search for H on metal, which usually isn't the lowest at this charge: in r²SCAN a hydroxyl beside a metal–metal bond is often lower."], "atoms": [{"line": "O 1s of atom 153", "is": "the most changed O within 4 Å", "neighbours_(and_how_many_O_each_metal_has)": "Ga at 1.83 Å (4 O), Zn at 2.03 Å (4 O), In at 2.08 Å (4 O)", "from_the_defect_Å": 2.61, "in_the_perfect_film": "Ga at 1.89 Å (4 O), In at 2.08 Å (4 O), Zn at 2.10 Å (4 O), Zn at 2.25 Å (4 O)", "moved_from_there_Å": 1.0, "initial-state_shift_in_r²SCAN_eV": -0.58, "of_which_the_change_from_the_perfect_film_eV": -1.12, "shift_with_the_hole_eV": {"r²SCAN": -0.57, "LAK": -0.55, "HSE06": -0.57}}, {"line": "Zn 2p of atom 63", "is": "the nearest metal to an H on metal", "neighbours": "O at 1.92, 2.00 and 2.08 Å; H at 1.67 Å; nearest metal Ga at 2.95 Å", "from_the_defect_Å": 1.67, "in_the_perfect_film": "O at 1.91, 1.92, 2.00 and 2.25 Å; nearest metal Ga at 2.72 Å", "moved_from_there_Å": 0.5, "initial-state_shift_in_r²SCAN_eV": 0.07, "of_which_the_change_from_the_perfect_film_eV": -0.28, "shift_with_the_hole_eV": {"r²SCAN": -0.18, "LAK": -0.15, "HSE06": -0.22}}], "other_atoms_within_4_Å": {"columns": "the atom (and its neighbours), its distance from the defect in Å, its initial-state shift in r²SCAN, and the change in that from the perfect film, in eV", "rows": ["In 8 (4 O and 1 H, was 4 O) 2.12 0.14 -0.30", "O 164 (In2Ga) 2.64 0.12 -0.32", "Zn 51 (4 O) 2.88 -0.12 -0.20", "In 0 (5 O) 2.89 0.04 0.01", "O 105 (InGa2) 2.92 -0.03 -0.09", "O 111 (InGaZn) 2.95 0.14 -0.38", "O 135 (GaZn2) 2.99 -0.57 -0.23", "O 141 (In2Ga) 3.02 -0.13 -0.06", "O 115 (InZn3) 3.04 -0.06 -0.23", "O 92 (InGaZn) 3.20 0.34 -0.11", "Ga 35 (4 O) 3.26 -0.13 -0.13", "Ga 36 (4 O) 3.50 -0.12 -0.12", "O 165 (InGa2) 3.51 0.12 -0.03", "Ga 46 (4 O) 3.51 -0.69 -0.68", "O 79 (In3) 3.58 -0.31 -0.01", "O 114 (InGa2) 3.74 0.43 -0.22", "Ga 44 (4 O) 3.81 0.28 -0.09", "O 103 (In2Ga) 3.84 -0.26 -0.47", "In 20 (4 O) 3.99 0.17 -0.06"]}, "initial-state_shifts_in_r²SCAN_of_the_cell's_96_O": {"mean_change_from_the_perfect_film_of_the_12_within_4_Å_eV": -0.27, "greatest_eV": {"here": 0.66, "at_the_same_sites_in_the_perfect_film": 0.72}, "number_over_+0.8_eV": {"here": 0, "at_the_same_sites_in_the_perfect_film": 0}}, "rough_addition_to_the_shifts_beside_the_defect_if_it_were_alone,_with_no_background_or_free_carriers,_as_a_point_charge_in_the_film's_calculated_static_permittivity_eV": -0.3, "mean_seconds_for_one_hole_on_16_vCPUs,_with_the_last_two_starting_from_r²SCAN's_orbitals": {"the start in PBEsol": 330, "r²SCAN": 511, "LAK": 618, "HSE06": 2438}, "run_times": ["r²SCAN ground state, with core levels and field gradients, in VASP, 2 runs (168 to 169 atoms): 868 to 1,108 s each on 16 vCPUs (AMD EPYC).", "single points with a core hole in r²SCAN, then LAK, then HSE06, in VASP, 2 runs (169 atoms): 3,769 to 4,029 s each on 16 vCPUs (Intel Xeon).", "LAK ground state, with core levels and field gradients, in VASP (169 atoms): 795 s on 16 vCPUs (Intel Xeon).", "HSE06 ground state, with core levels and field gradients, in VASP (169 atoms): 3,311 s on 16 vCPUs (Intel Xeon)."]}